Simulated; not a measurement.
{"formula": "K3Bi5Cu2S10", "space_group": "Pnnm", "property": "relaxed structure and formation energy", "method": {"name": "r²SCAN+rVV10", "program": "dft"}, "notes": ["A learned potential took the relaxation's first steps, and DFT finished it. No distortion of lower symmetry was looked for, except any that an order of spins or orbitals brings, so the crystal may be unstable against one.", "The values with spin–orbit coupling rest on a further run, with no atom moved. All the others leave it out. In our tests on four compounds of Pb, formation energies lay 0.12 eV per atom below measured enthalpies on average without the coupling, and 0.03 below with it.", "The hull is built from a list of measured and predicted phases of these elements, in the same method. Most of those were relaxed by a learned potential and then loosely by DFT, which in a few left the potential's cell as it was.", "In our tests the cohesive energies of 22 transition metals missed by 0.4 eV per atom on average, and a compound carries its elements' errors in proportion.", "Without spin–orbit coupling, which lowers free atoms of Tl, Pb, Bi and Po, the cohesive energy is too high.", "A label such as K1 counts that element's sites, in the structure's order.", "The formation energy is relative to bcc K, rhombohedral Bi, fcc Cu and orthorhombic S₈.", "Our list of phases has no other structure of this formula, so none was compared.", "Its band edges weren't searched for again with spin–orbit coupling, so its gap with that may be too wide. Its two gaps alone don't show whether spin–orbit coupling has inverted the bands.", "r²SCAN+rVV10 puts Cu's and Ag's filled d levels too high, so such a compound's gap is typically 0.6 to 1.1 eV too narrow, and can close.", "With spin–orbit coupling a gap in r²SCAN+rVV10 is usually too narrow, unless the bands are inverted, so it needn't be nearer the real one than the gap without."], "values": {"formation_energy_eV_per_atom": -0.715, "energy_above_hull_meV_per_atom": 4, "cohesive_energy_eV_per_atom": 3.44, "band_gap_eV": 0.83, "gap_is_direct": true, "least_direct_gap_eV": 0.83, "density_g_per_cm3": 5.33, "volume_Å3_per_atom": 25.07, "magnetic_order": "none", "formation_energy_with_spin_orbit_eV_per_atom": -0.633, "band_gap_with_spin_orbit_eV": 0.4, "least_direct_gap_with_spin_orbit_eV": 0.4, "dimensions_of_bonding": 3, "is_polar": false, "nearest_neighbours_Å": {"Cu–S": 2.33, "Bi–S": 2.68, "K–S": 3.09}, "neighbours": {"K1": "6 S (2 at 3.09 and 4 at 3.10 Å) [KS₆ octahedron, angles 78 to 102°]", "K2": "7 S at 3.19 to 3.66 Å and 1 Cu at 3.66 Å [1 more S at 4.24 Å]", "Bi1 and Bi3": "6 S at 2.68 to 3.02 Å [BiS₆ octahedron, uneven bonds, angles 87 to 95°]", "Bi2": "6 S at 2.69 to 3.02 Å", "Cu": "4 S (1 at 2.33, 2 at 2.35 and 1 at 2.54 Å) [CuS₄ tetrahedron, angles 99 to 118°]", "S1": "1 Cu at 2.54 Å, 3 Bi (2 at 2.81 and 1 at 2.82 Å) and 2 K at 3.22 Å", "S2": "1 Cu at 2.33 Å, 2 Bi at 2.71 Å and 3 K (1 at 3.09 and 2 at 3.36 Å)", "S3": "2 Cu at 2.35 Å (118° apart), 2 Bi at 2.68 and 3.01 Å and 2 K at 3.19 Å", "S4": "3 Bi (1 at 2.69 and 2 at 2.83 Å) and 2 K at 3.10 Å", "S5": "5 Bi (2 at 2.84 and 3 at 3.02 Å) and 1 K at 3.66 Å"}, "shortest_distances_of_other_pairs_Å": {"Bi–Cu": 3.31}, "lowest_mixture_of_other_formulas": [{"formula": "KBiS2", "space_group": "R-3m", "share_of_atoms": 0.6, "formation_energy_eV_per_atom": -0.952, "structure_is_from": "the Materials Project"}, {"formula": "BiCuS2", "space_group": "Pnma", "share_of_atoms": 0.4, "formation_energy_eV_per_atom": -0.37, "structure_is_from": "the Materials Project"}], "energy_above_that_mixture_meV_per_atom": 4}, "measured": ["Measured at an unlisted temperature: a = 14.173 Å, b = 17.690 Å and c = 4.036 Å (Huang et al., Journal of Alloys and Compounds 325, 84, 2001; COD 1526376). The relaxed volume is 0.9% smaller. In the measured cell, the relaxed fractional coordinates put every atom within 0.07 Å of its measured place.", "Measured: volume 25.30 Å³/atom (diffraction)."], "structure": {"cell": {"a": 14.16, "b": 17.632, "c": 4.017}, "sites": [["K", "2a", 0, 0, 0], ["K", "4g", 0.4745, 0.2472, 0], ["Bi", "2c", 0, 0.5, 0], ["Bi", "4g", 0.2704, 0.6043, 0], ["Bi", "4g", 0.2794, 0.9029, 0], ["Cu", "4g", 0.2159, 0.2534, 0], ["S", "4g", 0.0935, 0.3589, 0], ["S", "4g", 0.1145, 0.1493, 0], ["S", "4g", 0.1994, 0.7652, 0], ["S", "4g", 0.34, 0.4622, 0], ["S", "4g", 0.3762, 0.0552, 0]], "relaxed_in": "r²SCAN+rVV10", "before_relaxation": {"source": "a measured one from the Crystallography Open Database", "space_group": "Pnnm", "cell": {"a": 14.173, "b": 17.69, "c": 4.036}, "sites": [["K", "2a", 0, 0, 0], ["K", "4g", 0.4749, 0.2474, 0], ["Bi", "2c", 0, 0.5, 0], ["Bi", "4g", 0.2696, 0.6009, 0], ["Bi", "4g", 0.2799, 0.9017, 0], ["Cu", "4g", 0.2166, 0.2531, 0], ["S", "4g", 0.0939, 0.3593, 0], ["S", "4g", 0.1167, 0.1475, 0], ["S", "4g", 0.1985, 0.7682, 0], ["S", "4g", 0.3399, 0.4628, 0], ["S", "4g", 0.3781, 0.0568, 0]]}}, "notes_on_the_results": {"notes": ["Through its 6 S, Bi1 shares edges with 8 Bi, and corners with 4 Bi (Bi–S–Bi 174°) and 2 Cu. Through its 6 S, Bi2 shares edges with 5 Bi and 2 Cu, and corners with 3 Bi (Bi–S–Bi 135 to 174°). Through its 6 S, Bi3 shares edges with 6 Bi and 2 Cu, and a corner with 1 Bi (Bi–S–Bi 135°). Through its 4 S, Cu shares edges with 4 Bi, and corners with 1 Bi and 2 Cu (Cu–S–Cu 118°). That count leaves out K.", "The relaxed crystal is itself among the listed phases, one from the Materials Project, and the Materials Project or the COD lists a sample in its space group.", "No moments survive from a start with parallel spins.", "The band gap is direct, at Γ."], "on_the_method": {"known_error": "On compounds with a large volume per atom in our tests, it missed measured formation enthalpies by 0.06 eV per atom and volumes by 1.7% on average. Its competing phases and elements may have used any of our builds. Put on one zero, their energies agreed within 0.13 meV per atom in nine of ten, but about one magnetic run in fifty ended in another state."}}, "run_times": {"relaxation_and_ground_state": ["The learned potential PET-MAD, first guess at the structure, which DFT may not use (40 atoms): 13 s on 4 vCPUs (AMD EPYC).", "r²SCAN+rVV10 single point, 4 runs (40 atoms): from 9 s (12 k-points) to 21 s (48 k-points) on 16 vCPUs (AMD EPYC), summing to 69 s.", "r²SCAN+rVV10 relaxation (40 atoms, 16 k-points, 7 steps): 31 s on 16 vCPUs (AMD EPYC).", "r²SCAN+rVV10 single point with band energies, 2 runs (40 atoms, 28 k-points): 19 s (bands at 4 k-points) and 27 s (bands at 48 k-points) on 16 vCPUs (AMD EPYC).", "r²SCAN+rVV10+SOC single point with band energies (40 atoms, 12 k-points, bands at 10 k-points): 61 s on 16 vCPUs (AMD EPYC).", "Together these used 56 vCPU-minutes."]}}